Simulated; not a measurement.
{"formula": "Pd3AuP8", "space_group": "R-3", "property": "optical response and colour of a metal", "method": {"name": "r²SCAN", "program": "dft", "known_error": "In our tests on 21 metals, its reflectance near 633 nm missed the measured one by 4 percentage points in the median, but by 19 to 28 in copper, TiN and AuAl₂, and in an earlier test by 38 in VN."}, "notes": ["The spectrum is that of independent particles, without local fields or spin–orbit coupling. The free electrons' damping isn't calculated, but taken as 0.1 eV. The transitions between bands are smeared by 0.1 eV, and their lifetimes, which would smooth peaks and dips, are left out.", "A reflectance is a flat surface's at normal incidence, and the colour is that of its mirror reflection in daylight. They and ε are means over polarisations. The film is free-standing and has that mean ε, and the sunlight is AM1.5G. The sphere is far smaller than the wavelength, and a value for a range is a mean over photon energy. The dip is the lowest clear local minimum from 390 to 750 nm, and its place is only rough.", "The lowest plasmon is taken as the first energy at which ε₁ rises through zero with an ε₂ under 2, or under 5 if that zero is sharp. The strongest peak of energy loss can lie far higher. Over 8 eV ε₁ often grazes zero, so the plasmon can be many eV wide, and another zero could have counted. Its energy hasn't been tested against measurement."], "values": {"unscreened_plasma_energy_of_free_electrons_eV": 2.78, "least_unscreened_plasma_energy_over_polarisations_eV": 2.67, "polarisation_of_plasmon_and_onset": "along c", "lowest_plasmon_eV": 20.23, "interband_onset_eV": null, "reflectance_percent": {"450 nm": 55, "550 nm": 54, "633 nm": 51, "650 nm": 51}, "permittivity_at_633_nm": {"ε1": 14, "ε2": 23}, "dip_in_reflectance": {"wavelength_nm": 620, "reflectance_percent": 51}, "interband_ε2": {"0.5 eV": 5.9, "0.75 eV": 6.8, "1 eV": 11, "1.25 eV": 24, "1.5 eV": 27, "2 eV": 23, "3 eV": 23, "5 eV": 6.8}, "colour_CIELAB": {"L*": 78, "a*": -2, "b*": -2, "C*": 3}, "sunlight_absorbed_by_an_opaque_piece_percent": 48, "daylight_through_a_10_nm_film_percent": 16, "width_of_hyperbolic_range_eV": 0.0, "absorption_of_a_small_sphere_in_water_um2_per_um3": {"400 to 700 nm": 8.7, "700 to 1350 nm": 2.7}, "mean_interband_ε2_from_800_to_2500_nm": 15}, "structure": {"cell": {"a": 8.189, "c": 10.062}, "sites": [["Pd", "9d", 0.5, 0, 0.5], ["Au", "3b", 0, 0, 0.5], ["P", "6c", 0, 0, 0.1089], ["P", "18f", 0.0205, 0.2657, 0.3671]], "relaxed_in": "r²SCAN", "starting_structure": "a guess, made by putting other elements into another crystal's structure, and relaxing or resizing it with learned potentials"}, "ground_state": {"method": "r²SCAN", "program": "dft", "energy_above_hull_meV_per_atom": 93, "magnetic_order": "none"}, "notes_on_the_results": {"notes": ["The free electrons' plasma energy is 2.78 eV (2.7 across c and 3.0 along c). The plasmon is given for light polarised along c, where the crystal conducts best. That polarisation's ε₁ first rises through zero at 0.57 eV, but with an ε₂ of 12 that is too damped to count as a plasmon. The lowest zero that is sharp, or has little loss, is the plasmon at 20.23 eV.", "Up to 8 eV, the mean ε₂ of the transitions between bands has local peaks of 28 at 1.4 eV and 28 at 2.4 eV. For light polarised along c, the ε₂ of the transitions between bands is already over 1 at 0.3 eV, the lowest energy that is looked at, so no onset is given. A clear window, in which it stays under 1 just above the plasmon, is looked for only where the plasmon lies under 5 eV.", "Between 0.5 and 5 eV, a small sphere of it in water absorbs with its most prominent peak at 0.53 eV, where its cross-section for each volume is 5.0 μm² per μm³ and ε is −0.03 + 9.0i for the polarisation that absorbs most. By 5 eV that cross-section has risen further, to 72. The sphere's plasmon needs ε₁ near −3.5 and a small ε₂.", "From 6.56 eV to 7.01 eV, ε₁ is negative for one polarisation and positive for another, and that is the widest of several such stretches. But to count as hyperbolic it has to be larger in size than ε₂ in both, and no such range is 0.05 eV wide. Within that stretch it comes nearest at 6.72 eV, where ε is −0.65 + 5.8i across c and 0.48 + 5.8i along c."]}, "run_times": {"this_property": ["r²SCAN single point with independent-particle optics (12 atoms, 324 k-points, 162-point k-mesh for the optics, 134 bands, k·p interpolation between the k-points): 80 s on 4 vCPUs (AMD EPYC)."]}}